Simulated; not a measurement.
{"formula": "CdTe", "space_group": "F-43m", "property": "point defect", "of": {"defect": "As on Te's site"}, "method": {"name": "HSE06 supercell at one k-point, with the atoms relaxed from where r²SCAN+rVV10 left them after a search in PBEsol, and corrected for its size", "program": "VASP 6.6.1, with our DFT code for the band gap and the permittivities, and pydefect 0.10.1 for the correction", "known_error": "Only two deep acceptors' levels were checked, which were 0.06 and 0.13 eV deeper than measured; it binds localised holes less deeply than our study in r²SCAN, by up to 2 eV in the widest gaps; those tests had no relaxation in the hybrid. This method failed a later check on impurities of many sorts, though it would have passed without the cases in Ge. It missed 11 of 52 measured levels, and we allowed at most a fifth. With each missed one put at a band edge, it was off by 17% of the gap on average, and a guess of mid-gap by 24%. That leaves out 54 more, which it hadn't settled or hadn't been run for. Of the 33 in hosts other than Ge it missed 2, and was off by 9%, against that guess's 24%."}, "notes": ["Charges from +1 to −1 were calculated, in a supercell of 54 atoms whose images lie 13.8 Å apart. There, at one mean-value k-point, away from Γ, VASP relaxed eight defect structures with PBEsol, and then, with r²SCAN+rVV10, the best at each charge that the defect held. A relaxation stops, often at its first step in the second functional, once it is predicted to gain under 4 meV more in the first or 8 meV in the second, and that gain is counted. One that runs out of steps may have up to 50 meV left. The size correction (after Kumagai and Oba) uses a static permittivity of 10.5.", "Only the nearest neighbours are listed, so longer bonds may be left out.", "The remaining notes are on the crystal's structure and ground state.", "Without spin–orbit coupling, a narrow gap in r²SCAN+rVV10 of a compound of Sb, Te, Hg or Tl can be too wide as well as too narrow.", "With spin–orbit coupling a gap in r²SCAN+rVV10 is usually too narrow, so it needn't be nearer the real one than the gap without."], "caution": "Some of these results are doubtful; see the notes after them.", "structure": {"cell": {"a": 6.52}, "sites": [["Cd", "4a", 0, 0, 0], ["Te", "4c", 0.25, 0.25, 0.25]], "relaxed_in": "r²SCAN+rVV10", "starting_structure": "a measured one from the Crystallography Open Database"}, "values": {"host_band_gap_eV": 1.57, "stable_charges": [0, -1], "further_charges_may_be_stable": true, "transition_levels": [{"charges": "0/-1", "above_valence_band_eV": null, "below_conduction_band_eV": null}]}, "ground_state": {"method": "r²SCAN+rVV10", "program": "our DFT code", "energy_above_hull_meV_per_atom": 0, "magnetic_order": "none"}, "notes_on_the_results": {"notes": ["VASP then relaxed the perfect cell and four of the defect's structures in HSE06, on the same lattice but without dispersion forces. The perfect cell's atoms hardly moved. The valence-band top is the perfect cell's highest level, moved by r²SCAN's step from its k-point to the true top, and the gap of 1.6 eV is HSE06's by our DFT code. These values leave out spin–orbit coupling, which narrows the ground state's gap by 0.26 eV.", "With r²SCAN+rVV10, VASP also ran the states that are stable or nearly so in a larger supercell, of 128 atoms whose images lie 18.4 Å apart, but at a charge of 0, a carrier that was held in the first cell didn't stay localised there. So they all keep the first cell's energies, of which that state's is less sure than usual.", "As the Fermi level rises through the gap, the defect's charge goes from 0 to −1. (0/−1) isn't settled: at a charge of 0, the study in r²SCAN, with self-interaction taken out, traps its hole, and the hybrid binds it less than that study does, and by under 0.6 eV if at all, starting from a structure from that study. Whatever that state's energy, the charges +1 and −1 cross 0.14 eV above the valence-band top and 1.44 eV below the conduction-band bottom, so the acceptor level is at least that deep. It isn't known whether the defect can turn positive.", "Counting from the valence-band top, the study from r²SCAN+rVV10's energies, in the same gap, has (0/−1) at 0.33 eV. That study's energy at a charge of 0 isn't plain r²SCAN's, whose self-interaction tends to spread a carrier. The trapped hole's energy is taken from its orbital, as calculated in the same structure without that carrier. Not all of that study's levels are settled.", "At a charge of −1, it has 4 Cd at 2.58 Å, where Te had 4 Cd at 2.82 Å.", "At a charge of +1 it can rearrange, but the best such structure that was found misses being stable by 0.03 eV where it comes nearest: it has 3 Cd at 2.65 Å and 1 Te at 2.67 Å, where Te had 4 Cd at 2.82 Å, and lies 0.9 Å off the site, and one Te atom has moved 1.1 Å towards the defect's site.", "The defect's own relaxation in HSE06 gained 0.01 eV at +1 and 0.00 eV at −1. With self-interaction taken out, the study in r²SCAN traps a hole 0.33 eV from the valence-band top, at a charge of 0. Methods can differ by half an eV or more on such a carrier, even on one structure.", "These further numbers aren't settled. A state at a charge of 0 isn't counted, since a carrier is bound less than in r²SCAN with its self-interaction taken out. If it is counted, then by HSE06's own states, at +1, 0 and −1, (0/−1) lies 0.30 eV above the valence-band top.", "No starting structure put a second hole into the first one's distortion, so a state with two may lie lower than any here, which would deepen its level or add one."]}, "run_times": {"this_property": ["Our DFT code, r²SCAN single point, 2 runs (2 atoms): 2 s (5×5×5 k-mesh) and 3 s (8×8×8 k-mesh) on 4 vCPUs (Intel Xeon 6975P-C).", "Our DFT code, r²SCAN single point with band energies, 3 runs (2 atoms): from 3 s (7×7×7 k-mesh, bands at 4 k-points) to 5 s (5×5×5 k-mesh, bands at 2 k-points) on 4 vCPUs, summing to 12 s.", "Our DFT code, HSE06 single point (2 atoms, 6×6×6 k-mesh): 4 s on 16 vCPUs (AMD EPYC).", "Our DFT code, r²SCAN DFPT Γ-point phonons, permittivity and Born charges with their ground state (2 atoms, 7×7×7 k-mesh, 10×10×10 k-mesh for the density and further k-points of its own for the field's response): 36 s on 4 vCPUs (AMD EPYC).", "pydefect, finite-size charge corrections, 14 runs: 2 s each on 4 vCPUs, summing to 28 s.", "Its runs, timed or not, include those on the perfect crystal, and the semilocal search for the defect's structures."]}}